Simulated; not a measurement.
{"formula": "K4Ce3AgS8", "space_group": "R-3m", "property": "magnetic ground state among collinear orders", "method": {"name": "r²SCAN+rVV10", "program": "dft", "known_error": "On compounds of Ce, Yb and the actinides in our tests, it told rightly whether a magnet has a net moment or is an antiferromagnet in 29 of 41, and gave moments to 30 of 43 that have no magnetic order. Its competing phases and elements may have used any of our builds. Put on one zero, their energies agreed within 0.13 meV per atom in nine of ten, but about one magnetic run in fifty ended in another state."}, "notes": ["The moments are spins alone, and a site's is that within a sphere whose radius is about 0.4 of its atom's shortest bond.", "The polarisation is averaged over about 0.1 eV.", "r²SCAN leaves the 4f electron of trivalent Ce at the Fermi level, which can make an insulator a metal. A partly filled 4f shell has several states in r²SCAN, and a calculation can end in one that is up to 0.1 eV per atom above the lowest.", "r²SCAN+rVV10 can give a metal moments that are too large, or that the real one lacks, and can choose the wrong order.", "The moment on Ce is the spin alone, without the orbital moment, which opposes the spin and is usually larger."], "caution": "Some of these results are doubtful; see the notes after them.", "values": {"magnetic_order": "ferromagnetic", "kind_of_order_is_decided_in_this_method": false, "net_moment_μB_per_formula_unit": 1.0, "magnetisation_T": 0.028, "site_moments_μB": {"Ce": 0.4}, "spin_polarisation_at_fermi_level_percent": 100, "whole_band_gap_of_the_insulating_spin_eV": 1.06, "list_of_orders": [{"order": "parallel spins", "energy_meV_per_magnetic_atom": 0}, {"order": "spins opposed in 1/3 of the Ce–Ce pairs at 4.09 Å, 2/3 at 7.09 Å and 2/3 at 7.63 Å", "energy_meV_per_magnetic_atom": 1.3}, {"order": "spins opposed in 1/3 of the Ce–Ce pairs at 4.09 Å, 2/3 at 7.09 Å and 5/6 at 7.63 Å", "energy_meV_per_magnetic_atom": 1.3}, {"order": "spins opposed in 2/3 of the Ce–Ce pairs at 4.09 Å, 2/3 at 7.09 Å and 1/3 at 7.63 Å", "energy_meV_per_magnetic_atom": 2.7}]}, "structure": {"cell": {"a": 8.187, "c": 21.75}, "sites": [["K", "3a", 0, 0, 0], ["K", "9e", 0.5, 0, 0], ["Ag", "3b", 0, 0, 0.5], ["Ce", "9d", 0.5, 0, 0.5], ["S", "6c", 0, 0, 0.2368], ["S", "18h", 0.1608, 0.8392, 0.0983]], "relaxed_in": "r²SCAN+rVV10", "starting_structure": "a calculated one from the Alexandria database"}, "ground_state": {"method": "r²SCAN+rVV10", "program": "dft", "energy_above_hull_meV_per_atom": 43}, "notes_on_the_results": {"notes": ["By their coarse meshes of k-points, the list's energies can be several meV off.", "The magnetic order is undecided, since the lowest states are too close to rank with confidence. One of them has opposed spins and no net moment, and the values are for another.", "This is the lowest state found from eight collinear starts. The list's distances and energies, per Ce, are from rougher runs with fewer k-points, on the structure relaxed from parallel spins. With the two compared states relaxed and with the full k-points, the best other state lies 0.9 meV per Ce higher. The list leaves out further states, from +2.7 up.", "The ground state's Fermi level lies less than 0.1 eV below a gap of about 0.4 eV, with 2 holes between them for every 16 atoms. It is a half-metal, with its gap in the minority spin."]}}